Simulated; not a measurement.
{"formula": "C11H10ClNO3", "space_group": "P2_1", "property": "electric field gradients and quadrupole couplings", "method": {"name": "r²SCAN+rVV10", "program": "dft", "known_error": "In our tests on 74 crystals, 83 quadrupole couplings of various elements lay typically 10% from the measured ones, and within 25% four times in five, though small ones can be far off."}, "notes": ["The gradients are for atoms at rest. Vzz is the tensor's principal value of largest size. A coupling is the size of eQVzz/h, for the isotope's tabulated quadrupole moment Q (Stone, IAEA, INDC(NDS)-0833, 2021). A site's number counts its element's sites in the structure's order.", "Our tests had no ²H, and no ¹⁴N in a molecule. Where water or a CH₃, NH₃ or NH₄ group turns, a measured coupling is an average, and can be far smaller.", "The remaining notes are on the crystal's structure and ground state.", "In a crystal of molecules, the gap in r²SCAN+rVV10 was typically 35 to 45% narrower than by G₀W₀ in our tests."], "caution": "Some of these results are doubtful; see the notes after them.", "structure": {"cell": {"a": 6.237, "b": 7.153, "c": 11.607, "beta": 102.53}, "sites": [["C", "2a", 0.0251, 0, 0.0388], ["C", "2a", 0.0611, 0.5692, 0.4636], ["C", "2a", 0.1185, 0.9314, 0.1504], ["C", "2a", 0.1366, 0.9809, 0.9485], ["C", "2a", 0.1707, 0.0454, 0.6033], ["C", "2a", 0.3255, 0.8496, 0.1748], ["C", "2a", 0.343, 0.8928, 0.9683], ["C", "2a", 0.4107, 0.877, 0.7601], ["C", "2a", 0.4355, 0.8323, 0.0836], ["C", "2a", 0.4226, 0.3232, 0.3085], ["C", "2a", 0.4681, 0.8594, 0.8786], ["H", "2a", 0.0669, 0.667, 0.5355], ["H", "2a", 0.0596, 0.0347, 0.8626], ["H", "2a", 0.0639, 0.8677, 0.7158], ["H", "2a", 0.132, 0.4361, 0.4992], ["H", "2a", 0.1342, 0.5671, 0.9775], ["H", "2a", 0.1635, 0.6218, 0.4056], ["H", "2a", 0.3992, 0.799, 0.2625], ["H", "2a", 0.3665, 0.3066, 0.089], ["H", "2a", 0.4019, 0.2125, 0.4588], ["H", "2a", 0.4034, 0.268, 0.8985], ["O", "2a", 0.2255, 0.3399, 0.269], ["O", "2a", 0.3279, 0.131, 0.5791], ["O", "2a", 0.4887, 0.7499, 0.5879], ["N", "2a", 0.201, 0.925, 0.6955], ["Cl", "2a", 0.0287, 0.4467, 0.7392]], "relaxed_in": "r²SCAN+rVV10", "starting_structure": "a measured one from the Crystallography Open Database"}, "values": {"sites": {"C1": {"Vzz_1e21_V_per_m2": 2.64, "asymmetry": 0.26}, "C2": {"Vzz_1e21_V_per_m2": 1.04, "asymmetry": 0.44}, "C3": {"Vzz_1e21_V_per_m2": -3.7, "asymmetry": 0.58}, "C4": {"Vzz_1e21_V_per_m2": 3.07, "asymmetry": 0.11}, "C5": {"Vzz_1e21_V_per_m2": 3.86, "asymmetry": 0.57}, "C6": {"Vzz_1e21_V_per_m2": 2.69, "asymmetry": 0.26}, "C7": {"Vzz_1e21_V_per_m2": 2.43, "asymmetry": 0.36}, "C8": {"Vzz_1e21_V_per_m2": -2.17, "asymmetry": 0.5}, "C9": {"Vzz_1e21_V_per_m2": 3.12, "asymmetry": 0.09}, "C10": {"Vzz_1e21_V_per_m2": 3.44, "asymmetry": 0.82}, "C11": {"Vzz_1e21_V_per_m2": 3.0, "asymmetry": 0.3}, "H1": {"Vzz_1e21_V_per_m2": 2.89, "asymmetry": 0.03, "isotope": "2H", "quadrupole_coupling_size_MHz": 0.199, "highest_NQR_line_MHz": 0.151}, "H2": {"Vzz_1e21_V_per_m2": 2.9, "asymmetry": 0.07, "isotope": "2H", "quadrupole_coupling_size_MHz": 0.2, "highest_NQR_line_MHz": 0.154}, "H3": {"Vzz_1e21_V_per_m2": 3.06, "asymmetry": 0.19, "isotope": "2H", "quadrupole_coupling_size_MHz": 0.211, "highest_NQR_line_MHz": 0.168}, "H4": {"Vzz_1e21_V_per_m2": 2.75, "asymmetry": 0.03, "isotope": "2H", "quadrupole_coupling_size_MHz": 0.19, "highest_NQR_line_MHz": 0.144}, "H5": {"Vzz_1e21_V_per_m2": 2.86, "asymmetry": 0.06, "isotope": "2H", "quadrupole_coupling_size_MHz": 0.198, "highest_NQR_line_MHz": 0.151}, "H6": {"Vzz_1e21_V_per_m2": 2.8, "asymmetry": 0.03, "isotope": "2H", "quadrupole_coupling_size_MHz": 0.194, "highest_NQR_line_MHz": 0.147}, "H7": {"Vzz_1e21_V_per_m2": 2.78, "asymmetry": 0.07, "isotope": "2H", "quadrupole_coupling_size_MHz": 0.192, "highest_NQR_line_MHz": 0.147}, "H8": {"Vzz_1e21_V_per_m2": 2.77, "asymmetry": 0.08, "isotope": "2H", "quadrupole_coupling_size_MHz": 0.191, "highest_NQR_line_MHz": 0.148}, "H9": {"Vzz_1e21_V_per_m2": 2.85, "asymmetry": 0.1, "isotope": "2H", "quadrupole_coupling_size_MHz": 0.197, "highest_NQR_line_MHz": 0.153}, "H10": {"Vzz_1e21_V_per_m2": 2.87, "asymmetry": 0.07, "isotope": "2H", "quadrupole_coupling_size_MHz": 0.198, "highest_NQR_line_MHz": 0.152}, "O1": {"Vzz_1e21_V_per_m2": -14.3, "asymmetry": 0.24, "isotope": "17O", "quadrupole_coupling_size_MHz": 8.82, "highest_NQR_line_MHz": 2.62}, "O2": {"Vzz_1e21_V_per_m2": -14.1, "asymmetry": 0.38, "isotope": "17O", "quadrupole_coupling_size_MHz": 8.7, "highest_NQR_line_MHz": 2.54}, "O3": {"Vzz_1e21_V_per_m2": 13.3, "asymmetry": 0.2, "isotope": "17O", "quadrupole_coupling_size_MHz": 8.22, "highest_NQR_line_MHz": 2.45}, "N": {"Vzz_1e21_V_per_m2": -7.45, "asymmetry": 0.38, "isotope": "14N", "quadrupole_coupling_size_MHz": 3.68, "highest_NQR_line_MHz": 3.12}, "Cl": {"Vzz_1e21_V_per_m2": 34.5, "asymmetry": 0.13, "Vzz_axis": "towards a neighbouring C", "isotope": "35Cl", "quadrupole_coupling_size_MHz": 68.2, "highest_NQR_line_MHz": 34.2}}}, "ground_state": {"method": "r²SCAN+rVV10", "program": "dft", "energy_above_hull_meV_per_atom": 239, "magnetic_order": "none"}, "notes_on_the_results": {"notes": ["Among the atoms of Cl, Vzz lies along 2 different directions.", "By Löwdin's projections, Cl's p orbital along the axis of Vzz holds 1.28 electrons, and the two across it 1.93 each on average. These counts move charge from anions to cations, so they compare only between sites with like neighbours, and to about 0.03 electron. In our tests such counts followed large changes of a gradient, but not always those of about 10%.", "Where the asymmetry is near 1, Vzz's sign and axis say little.", "The remaining notes are on the crystal's structure and ground state.", "Its volume ends 8% smaller than in the measured structure from which it began. The calculation leaves out thermal and zero-point expansion."]}, "run_times": {"this_property": ["r²SCAN+rVV10 single point with electric field gradients (52 atoms, 90 k-points): 18 s on 16 vCPUs (AMD EPYC).", "r²SCAN+rVV10 single point (52 atoms, 90 k-points): 27 s on 16 vCPUs (AMD EPYC).", "Together these used 12 vCPU-minutes."]}}